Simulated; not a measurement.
{"material": "amorphous As₂₂Sb₂₂Te₃₂Se₂₄", "nominal_atomic_percent": {"As": 22.0, "Sb": 22.0, "Se": 24.0, "Te": 32.0}, "how_its_cells_were_made": "A learned potential (a NEP) cooled 6 melts of about 100 atoms (starting temperature 1200 K) at 0.7 K/ps, under 0.3 GPa, and another, PET-MAD, annealed them. VASP, in r²SCAN+rVV10 without spin, then relaxed each glass's atoms and volume at 0 K. The melts were cooled under a load, which was chosen to bring six trial glasses near their measured densities. So fast a quench leaves more disorder than a real glass has, and the composition may really crystallise or unmix.", "cell": "Number 5 of 6. One cell's values scatter about the glass's.", "atoms_in_the_cell": {"As": 22, "Sb": 22, "Se": 24, "Te": 32}, "structure": {"method": "A learned potential's quench, last relaxed in r²SCAN+rVV10 by our DFT code.", "cubic_cell_side_angstrom": 14.714, "positions_angstrom": {"As": [[4.03, 13.31, 11.06], [3.78, 0.11, 1.19], [8.2, 6.47, 7.77], [10.96, 13.99, 13.13], [11.78, 2.91, 12.26], [1.15, 11.3, 9.91], [5.48, 13.96, 12.97], [10.32, 8.6, 12.26], [0.54, 0.26, 10.12], [12.94, 8.76, 8.59], [6.21, 9.22, 6.52], [4.41, 10.31, 3.67], [8.25, 7.96, 5.78], [9.19, 3.01, 9.93], [5.06, 11.86, 14.17], [1.88, 13.44, 8.69], [3.02, 12.52, 0.69], [11.48, 2.09, 9.94], [2.7, 11.39, 11.94], [10.22, 1.61, 13.62], [12.09, 13.12, 9.18], [1.32, 12.71, 13.54]], "Sb": [[11.66, 1.57, 5.5], [13.05, 4.91, 2.31], [0.52, 11.39, 2.17], [4.13, 3.53, 2.77], [4.85, 2.18, 7.14], [11.61, 6.56, 5.39], [4.68, 6.17, 13.47], [1.35, 9.32, 6.42], [0.19, 7.84, 0.57], [7.78, 9.93, 0.18], [0.46, 4.51, 12.99], [10.54, 7.38, 0.94], [7.61, 13.06, 11.64], [3.84, 4.28, 10.17], [1.21, 3.95, 7.3], [1.31, 7.07, 9.99], [6.36, 6.82, 2.3], [8.42, 10.52, 8.89], [11.78, 6.47, 11.32], [1.47, 1.02, 4.26], [7.57, 1.73, 3.79], [10.86, 11.96, 1.59]], "Se": [[8.83, 13.21, 13.97], [13.92, 10.63, 7.37], [14.43, 7.04, 7.75], [12.68, 7.53, 2.57], [2.44, 1.92, 8.27], [14.65, 10.84, 14.32], [13.3, 4.66, 4.92], [3.24, 5.55, 7.86], [3.89, 5.98, 1.9], [11.58, 9.32, 14.19], [1.52, 9.01, 2.55], [10.4, 14.66, 9.94], [0.75, 5.36, 1.47], [8.17, 8.02, 9.58], [5.93, 2.99, 9.36], [8.99, 8.95, 2.34], [12.92, 5.83, 13.6], [8.42, 7.61, 13.41], [0.03, 4.7, 10.41], [5.16, 6.4, 10.9], [5.51, 8.71, 0.66], [6.47, 10.9, 4.77], [12.24, 13.88, 0.49], [1.93, 3.57, 4.74]], "Te": [[10.84, 13.53, 5.82], [9.25, 13.44, 3.55], [6.45, 12.29, 1.69], [2.36, 11.67, 4.97], [13.39, 0.92, 3.4], [6.29, 4.25, 4.41], [7.53, 5.12, 0.18], [2.18, 7.54, 13.08], [6.01, 2.77, 0.52], [7.64, 13.82, 7.09], [13.59, 1.22, 7.56], [4.83, 14.06, 7.22], [4.38, 14.62, 3.77], [10.63, 5.42, 7.79], [8.12, 1.76, 12.04], [2.48, 0.59, 11.83], [12.68, 10.97, 3.47], [8.07, 1.77, 6.61], [4.35, 8.01, 5.11], [1.48, 1.3, 1.42], [13.73, 13.14, 11.32], [14.07, 8.95, 11.02], [0.32, 13.69, 6.58], [13.97, 1.88, 13.17], [9.46, 5.5, 3.75], [2.99, 9.7, 8.72], [10.84, 11.07, 10.39], [6.68, 10.43, 11.48], [4.0, 3.34, 13.33], [9.97, 2.94, 2.81], [9.93, 9.82, 6.4], [9.27, 5.11, 11.53]]}}, "density": {"method": "The volume that VASP's r²SCAN+rVV10 gave after the learned potential's quench.", "known_error": "It was about 4% under the measured density in 32 chalcogenide glasses and films.", "g_per_cm3": 5.37}, "thermal_conductivity": {"method": "Calculated by the harmonic theory of Allen and Feldman, in r²SCAN+rVV10 without spin, by our plane-wave PAW DFT code. That relaxed the cell's atoms again at its volume, to 0.003 eV/Å, and found its force constants by perturbation theory, at 300 eV and Γ. They were interpolated to 4×4×4 wavevectors. The long-ranged forces of the Born charges are left out in this cell, where the filled and empty levels at that k-point, which may be a defect's, lie within 0.5 eV, and the levels there are smeared by 0.05 eV. A mode's diffusivity sums its couplings to the others by the heat flux, and we gave that sum's delta function a Gaussian's standard deviation of 0.31 meV, which is four spacings of the lower half of the modes. The modes have Bose–Einstein statistics, and the structure is frozen at every temperature. Anharmonicity, the long free paths of sound waves, any electrons' heat and a film's interfaces are left out.", "known_error": "It usually reads low, and it failed its check on changes. For about 35 chalcogenide glasses and films at room temperature, it gave a median of about 0.75 of the measured value, and 0.6 to 1.15 for eight in ten. Most bulk selenides read about 0.7, as did Ge₂Sb₂Te₅, the best-measured film, while one laboratory's films and two Te-rich glasses mostly read high. It followed the changes among bulk Ge–Ga–Se glasses, but among like tellurides it did worse than assuming none. Other temperatures are unchecked, and many such glasses soften or crystallise below 600 K.", "at_300_k_w_per_m_k": 0.144, "along_x_y_and_z_at_300_k_w_per_m_k": [0.149, 0.132, 0.15], "by_temperature_w_per_m_k": {"100 K": 0.134, "150 K": 0.14, "200 K": 0.142, "250 K": 0.143, "300 K": 0.144, "400 K": 0.144, "500 K": 0.145, "600 K": 0.145}}, "run_times": ["r²SCAN+rVV10 relaxation, perturbation theory and Allen–Feldman sums in our DFT code (100 atoms): 1,172 s on 16 vCPUs (AMD EPYC)."]}